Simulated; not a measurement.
{"formula": "Ti4GeC2Sb", "space_group": "P-6m2", "property": "Bader charges", "method": {"name": "r²SCAN, with Bader's analysis of the density", "program": "our DFT code", "known_error": "In our tests on over 100 crystals, our DFT code's and VASP's mean charges of an element differed by 0.01 e in the median, and by about 0.3 e at most, in perchlorates, where our DFT code's match a calculation with all the electrons."}, "notes": ["A Bader charge is not an oxidation state: in a salt it's usually smaller, and in an alloy it also counts how the atoms share the space.", "Our own script averages the atoms' charges, and gives any maximum of the density on a bond between two like atoms of a non-metal or metalloid to those atoms.", "Electrons between the atoms, as in an electride, count as an atom's unless the density has a maximum there.", "The values leave out spin–orbit coupling."], "structure": {"cell": {"a": 3.16, "c": 13.049}, "sites": [["Ti", "2g", 0, 0, 0.3289], ["Ti", "2h", "1/3", "2/3", 0.1569], ["Ge", "1a", 0, 0, 0], ["C", "2i", "2/3", "1/3", 0.2436], ["Sb", "1d", "1/3", "2/3", 0.5]], "relaxed_in": "r²SCAN", "starting_structure": "a calculated one from the Open Quantum Materials Database"}, "values": {"mean_charges_e": {"Ti": 1.52, "Ge": -1.04, "C": -2.07, "Sb": -0.9}, "mean_basin_volumes_Å3": {"Ti": 9.5, "Ge": 22.3, "C": 13.7, "Sb": 25.2}}, "ground_state": {"method": "r²SCAN", "program": "our DFT code", "energy_above_hull_meV_per_atom": 44, "magnetic_order": "none"}, "run_times": {"this_property": ["Our DFT code, r²SCAN single point with Bader charges (8 atoms, 1,024 k-points): 20 s on 4 vCPUs (Intel Xeon)."]}}